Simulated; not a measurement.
{"formula": "AgHgAsS3", "space_group": "Cc", "property": "surface energy and band edges", "of": {"face": "(1 0 0)", "terminations": ["Ag, with S at 0.64 Å beneath it as cut", "S, with S at 0.26 Å and HgAs at 0.60 Å beneath it as cut"]}, "method": {"name": "r²SCAN on a slab", "program": "dft"}, "notes": ["The cut isn't flat, but goes round some atoms.", "The slab's two sides differ, so its energy and stress are their means, and any pair of numbers is in the order of the terminations.", "The slab is bare and stoichiometric. A learned potential (PET-OMat) chose its cut.", "The values leave out spin–orbit coupling.", "The remaining notes are on the crystal's structure and ground state.", "r²SCAN puts Cu's and Ag's filled d levels too high, so such a compound's gap is typically 0.6 to 1.1 eV too narrow, and can close."], "caution": "Some of these results are doubtful; see the notes after them.", "values": {"mean_surface_energy_J_per_m2": null, "ionisation_energy_eV": null, "electron_affinity_eV": null}, "structure": {"cell": {"a": 6.701, "b": 11.339, "c": 7.848, "beta": 114.13}, "sites": [["Ag", "4a", 0, 0.0195, 0], ["Hg", "4a", 0.0231, 0.3189, 0.5332], ["As", "4a", 0.0278, 0.3528, 0.0485], ["S", "4a", 0.3953, 0.375, 0.1936], ["S", "4a", 0.4268, 0.0093, 0.1742], ["S", "4a", 0.469, 0.2855, 0.7377]], "relaxed_in": "r²SCAN", "starting_structure": "a measured one from the Crystallography Open Database", "slab": {"atoms": 72, "thickness_A": 18.3, "surface_cell": {"a": 7.85, "b": 11.34, "gamma": 90.0}}}, "ground_state": {"method": "r²SCAN", "program": "dft", "energy_above_hull_meV_per_atom": 4, "magnetic_order": "none"}, "notes_on_the_results": {"notes": ["As cut, the slab seems to have an electric field inside, from a polar cut or from charge that passes between its sides, and it wasn't relaxed. Another termination of this face needn't have one. Such a field tilts a slab's levels, and makes its energy depend on its thickness. So its figures are unreliable, and none is given as a value.", "The cut breaks 6.7 Ag–S (2.62 to 2.95 Å) and 4.5 Hg–S (2.78 to 2.84 Å) bonds per nm², besides 2.2 Ag–S (3.31 Å) contacts, for the two new faces together."], "on_the_method": {"known_error": "None applies, since it gives no value."}}, "run_times": {"this_property": ["The learned potential PET-OMat, first guess at the structure, which DFT may not use (12 atoms): 13 s on 4 vCPUs (AMD EPYC).", "The learned potential PET-OMat, screening and relaxations of candidate slabs, 5 runs (at most 128 atoms): from 80 s (1 face) to 5.0 min (15 faces) on 16 vCPUs, summing to 11 min.", "r²SCAN relaxation in a fixed cell, 7 runs (cell with vacuum): from 24 s (24 atoms, 9 k-points, 9 steps) to 4.4 min (60 atoms, 24 k-points, 6 steps) on 16 vCPUs, summing to 11 min.", "r²SCAN single point, 9 runs: from 23 s (12 atoms, 48 k-points) to 53 s (12 atoms, 150 k-points) on 4 vCPUs (Intel Xeon), summing to 5.2 min.", "r²SCAN single point, 27 runs: from 19 s (36 atoms, 8 k-points, cell with vacuum) to 9.0 min (72 atoms, 45 k-points, cell with vacuum) on 16 vCPUs, summing to 60 min.", "r²SCAN single point with band energies, 3 runs (cell with vacuum): from 64 s (36 atoms, 9 k-points, bands at 20 k-points) to 7.2 min (60 atoms, 45 k-points, bands at 17 k-points) on 16 vCPUs (Intel Xeon), summing to 13 min.", "r²SCAN single point with band energies (12 atoms, 36 k-points, bands at 1 k-point): 19 s on 4 vCPUs (Intel Xeon).", "HSE06 single point with band energies (12 atoms, 36 k-points, bands at 3 k-points): 17 s on 16 vCPUs (AMD EPYC).", "HSE06 single point, 2 runs (cell with vacuum): 46 s (24 atoms, 4 k-points) and 6.2 min (36 atoms, 8 k-points) on 16 vCPUs (Intel Xeon).", "Together these used 28 vCPU-hours.", "These runs were for 8 cuts of its faces together."]}}